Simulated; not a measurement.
{"material": "amorphous Ge₂₅In₁₆Sb₁₁Se₄₈", "nominal_atomic_percent": {"Ge": 25.0, "In": 16.0, "Sb": 11.0, "Se": 48.0}, "how_its_cells_were_made": "A learned potential (a NEP) cooled 6 melts of about 100 atoms (starting temperature 1200 K) at 0.7 K/ps, under 0.3 GPa, and another, PET-MAD, annealed them. VASP, in r²SCAN+rVV10 without spin, then relaxed each glass's atoms and volume at 0 K. The melts were cooled under a load, which was chosen to bring six trial glasses near their measured densities. So fast a quench leaves more disorder than a real glass has, and the composition may really crystallise or unmix.", "cell": "Number 6 of 6. One cell's values scatter about the glass's.", "atoms_in_the_cell": {"Ge": 26, "In": 17, "Sb": 11, "Se": 50}, "structure": {"method": "A learned potential's quench, last relaxed in r²SCAN+rVV10 by our DFT code.", "cubic_cell_side_angstrom": 14.194, "positions_angstrom": {"Ge": [[7.77, 9.14, 3.41], [13.84, 6.24, 11.28], [12.74, 11.41, 4.82], [7.91, 2.62, 6.25], [3.8, 2.49, 3.86], [6.96, 6.86, 6.31], [0.78, 3.21, 5.39], [2.17, 0.73, 9.46], [13.1, 12.24, 12.02], [1.94, 12.39, 9.61], [3.42, 2.58, 10.79], [0.45, 6.77, 4.67], [11.76, 1.39, 5.63], [6.95, 2.16, 11.85], [3.63, 12.04, 14.15], [10.55, 4.32, 10.74], [8.17, 5.86, 9.93], [11.18, 12.12, 7.86], [9.68, 5.71, 3.62], [5.71, 5.3, 9.78], [0.14, 1.61, 8.42], [8.81, 5.13, 5.96], [10.72, 7.58, 13.52], [10.85, 0.7, 11.86], [8.37, 6.37, 13.92], [6.94, 11.66, 0.88]], "In": [[5.78, 7.2, 13.61], [3.35, 2.17, 0.33], [10.62, 3.03, 1.4], [2.92, 7.82, 11.08], [13.94, 9.6, 8.5], [4.81, 12.72, 7.6], [1.35, 6.07, 0.69], [10.46, 8.57, 6.19], [7.4, 11.11, 5.42], [2.28, 9.25, 2.58], [8.93, 13.06, 8.94], [3.84, 12.67, 3.75], [3.91, 5.98, 3.91], [10.51, 12.61, 1.93], [9.82, 9.96, 11.05], [5.97, 9.8, 10.44], [0.29, 12.4, 1.65]], "Sb": [[11.85, 3.07, 12.8], [12.81, 3.74, 8.71], [6.74, 0.96, 2.37], [11.35, 0.81, 3.12], [0.07, 3.55, 11.26], [4.53, 6.31, 7.56], [9.47, 13.33, 13.59], [1.43, 3.97, 7.83], [12.16, 4.99, 2.84], [1.32, 0.66, 4.79], [13.57, 13.95, 6.65]], "Se": [[12.27, 13.66, 10.3], [0.08, 7.72, 2.36], [4.74, 10.94, 5.69], [4.27, 5.59, 11.75], [2.85, 14.01, 1.49], [7.86, 8.93, 7.15], [11.42, 6.72, 11.12], [5.72, 2.87, 9.57], [6.48, 7.1, 3.91], [7.25, 13.42, 6.99], [4.35, 12.12, 10.1], [10.22, 11.29, 5.62], [12.11, 5.87, 0.23], [12.32, 10.81, 2.37], [5.28, 0.52, 4.59], [4.22, 8.64, 8.83], [13.15, 9.11, 5.85], [7.8, 11.64, 10.96], [3.28, 0.63, 7.3], [4.99, 4.08, 5.37], [13.92, 0.77, 2.6], [8.36, 4.57, 12.13], [8.49, 2.21, 3.84], [11.54, 10.64, 12.91], [8.4, 4.87, 1.67], [13.84, 13.74, 13.61], [8.67, 1.56, 0.13], [1.54, 4.6, 3.56], [1.65, 10.52, 0.3], [7.95, 8.04, 11.14], [1.44, 11.49, 3.95], [5.16, 3.28, 1.83], [10.06, 1.65, 7.19], [1.47, 11.29, 7.55], [0.73, 7.21, 9.29], [12.6, 3.66, 5.38], [7.89, 9.38, 0.98], [8.96, 1.19, 10.38], [0.79, 7.71, 12.82], [8.02, 12.58, 2.99], [4.35, 1.01, 12.43], [4.54, 9.37, 12.65], [10.68, 6.12, 7.08], [4.77, 10.93, 1.98], [2.71, 8.04, 5.0], [0.63, 10.88, 11.02], [11.26, 9.78, 8.86], [3.77, 6.97, 1.37], [1.18, 3.58, 0.04], [10.05, 8.12, 3.5]]}}, "density": {"method": "The volume that VASP's r²SCAN+rVV10 gave after the learned potential's quench.", "known_error": "It was about 4% under the measured density in 32 chalcogenide glasses and films.", "g_per_cm3": 5.3}, "thermal_conductivity": {"method": "Calculated by the harmonic theory of Allen and Feldman, in r²SCAN+rVV10 without spin, by our plane-wave PAW DFT code. That relaxed the cell's atoms again at its volume, to 0.003 eV/Å, and found its force constants by perturbation theory, at 300 eV and Γ. They were interpolated to 4×4×4 wavevectors, with the long-ranged forces of the Born charges. A mode's diffusivity sums its couplings to the others by the heat flux, and we gave that sum's delta function a Gaussian's standard deviation of 0.39 meV, which is four spacings of the lower half of the modes. The modes have Bose–Einstein statistics, and the structure is frozen at every temperature. Anharmonicity, the long free paths of sound waves, any electrons' heat and a film's interfaces are left out.", "known_error": "It usually reads low, and it failed its check on changes. For about 35 chalcogenide glasses and films at room temperature, it gave a median of about 0.75 of the measured value, and 0.6 to 1.15 for eight in ten. Most bulk selenides read about 0.7, as did Ge₂Sb₂Te₅, the best-measured film, while one laboratory's films and two Te-rich glasses mostly read high. It followed the changes among bulk Ge–Ga–Se glasses, but among like tellurides it did worse than assuming none. Other temperatures are unchecked, and many such glasses soften or crystallise below 600 K.", "at_300_k_w_per_m_k": 0.204, "along_x_y_and_z_at_300_k_w_per_m_k": [0.222, 0.201, 0.19], "by_temperature_w_per_m_k": {"100 K": 0.18, "150 K": 0.194, "200 K": 0.2, "250 K": 0.203, "300 K": 0.204, "400 K": 0.206, "500 K": 0.207, "600 K": 0.207}}, "dielectric_response": {"method": "Perturbation theory in r²SCAN+rVV10 by our DFT code, on one shifted k-point, with the ions' part from the harmonic modes at Γ. One soft mode can dominate that part in a cell.", "known_error": "These weren't checked against measurements, and defect levels in a quenched cell's gap can inflate them. In 99 chalcogenide cells the electronic constant was a median 6% above that of a method in VASP, and the static one 9%. In this cell, the program warned that the k-points may be too few for this response.", "electronic_dielectric_constant": 12.7, "static_dielectric_constant": 23.5, "mean_born_charges_e": {"Ge": 1.9, "In": 3.4, "Sb": 1.04, "Se": -2.37}}, "run_times": ["r²SCAN+rVV10 relaxation, perturbation theory with a field and Allen–Feldman sums in our DFT code (104 atoms): 1,062 s on 16 vCPUs (AMD EPYC)."]}